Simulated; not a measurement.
{"formula": "Zr2Ag3", "space_group": "P4/nmm", "property": "magnetic ground state among collinear orders", "method": {"name": "r²SCAN", "program": "dft", "known_error": "On metals with no moment on V to Ni or in an f shell in our tests, it told rightly whether a magnet has a net moment or is an antiferromagnet in 4 of 7, gave moments to 7 of 18 that have no magnetic order, and made weak magnets' moments several times too large. Its competing phases and elements may have used any of our builds. Put on one zero, their energies agreed within 0.13 meV per atom in nine of ten, but about one magnetic run in fifty ended in another state."}, "notes": ["The moments are spins alone, and a site's is that within a sphere whose radius is about 0.4 of its atom's shortest bond.", "A label such as Zr2 counts that element's sites, in the structure's order.", "r²SCAN can give a metal moments that are too large, or that the real one lacks, and can choose the wrong order."], "caution": "Some of these results are doubtful; see the notes after them.", "values": {"magnetic_order": "antiferromagnetic", "kind_of_order_is_decided_in_this_method": true, "net_moment_μB_per_formula_unit": 0.0, "site_moments_μB": {"Zr2": [0.32, -0.32]}, "list_of_orders": [{"order": "the ground state's order (spins opposed in none of the Zr2–Zr2 pairs at 3.52 Å, all at 5.20 Å and all at 11.33 Å)", "energy_meV_per_magnetic_atom": -6.0}, {"order": "spins opposed in none of the Zr2–Zr2 pairs at 3.52 Å, all at 5.20 Å and none at 11.33 Å", "energy_meV_per_magnetic_atom": -5.9}, {"order": "spins opposed in none of the Zr2–Zr2 pairs at 3.52 Å, none at 5.20 Å and all at 11.33 Å", "energy_meV_per_magnetic_atom": -1.3}, {"order": "parallel spins", "energy_meV_per_magnetic_atom": 0}]}, "structure": {"origin_choice": 2, "cell": {"a": 3.519, "c": 15.618}, "sites": [["Zr", "2c", 0.25, 0.25, 0.0602], ["Zr", "2c", 0.25, 0.25, 0.6462], ["Ag", "2c", 0.25, 0.25, 0.2543], ["Ag", "2c", 0.25, 0.25, 0.4548], ["Ag", "2c", 0.25, 0.25, 0.8383]], "relaxed_in": "r²SCAN", "starting_structure": "a calculated one, made by putting other elements into a structure from the Materials Project or the Crystallography Open Database and relaxing it with the learned potential PET-OMat"}, "ground_state": {"method": "r²SCAN", "program": "dft", "energy_above_hull_meV_per_atom": 15}, "notes_on_the_results": {"notes": ["By their coarse meshes of k-points, the list's energies can be several meV off.", "Spins are parallel out to 4.98 Å, and opposed in all of the Zr2–Zr2 pairs at 5.20 Å and in none at 7.04 Å. The spins form alternating (001) layers, 4.6 to 11.1 Å apart.", "This is the lowest state found from nine collinear starts. The list's distances and energies, per magnetic atom, are from rougher runs with fewer k-points, on the structure relaxed from parallel spins. With the full k-points, and relaxed only where that promised a gain, this state lies 4.3 meV per magnetic atom below parallel spins. Relaxing this order promised next to no gain, so its structure is the one to which the parallel start relaxed. The list leaves out further states, from +26 up. The atoms that count as magnetic here are half of the Zr."]}}